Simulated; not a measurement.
{"formula": "SmPO4", "space_group": "P2_1/c", "property": "the electronic and static permittivities, Born charges and optical vibrations at Γ", "method": {"name": "the dielectric response, starting from the crystal as relaxed in PBE+D3", "program": "our DFT code", "run_in": "PBE+D3", "as_run": ["Our DFT code calculated the response to a field and the vibrations at Γ by perturbation theory in PBE+D3, for the relaxed crystal."], "by_quantity": ["birefringence: PBE+D3, of the electrons alone, at long wavelengths; in size", "refractive index: PBE+D3, of the electrons alone, at long wavelengths"], "in_general": "Perturbation theory gives the electronic permittivity and, except in most magnets, the Born charges. Where it can't take the ground state's functional, another stands in. Harmonic vibrations give the ions' part. Against measurements, r²SCAN's electronic permittivity was typically 5% off (HSE06's 2%), at worst 31% high or 66% low, and the top frequency 3%. Across 120 crystals, r²SCAN's static permittivity was typically 4% off below 20, and 21% above. Our DFT code gives the electrons' response and force constants. A repeat uses VASP. Our own scripts take slopes where runs give only forces or Berry phases, impose symmetry and sum rules, find the modes, and apply Gonze and Lee's formulas.", "caveats": ["Our PAW files hold the 4f electrons of Sm in the core, as those of a trivalent ion, so its 4f moments and levels are left out unless a method treats that shell by name."]}, "notes": ["Our DFT code calculated the response to a field and the vibrations at Γ by perturbation theory in PBE+D3, for the relaxed crystal."], "structure": {"cell": {"a": 6.366, "b": 6.914, "c": 8.064, "beta": 126.07}, "sites": [["Sm", "4e", 0.185, 0.1556, 0.282], ["P", "4e", 0.3108, 0.6611, 0.198], ["O", "4e", 0.1181, 0.6648, 0.6167], ["O", "4e", 0.1866, 0.5028, 0.2507], ["O", "4e", 0.3412, 0.6018, 0.0277], ["O", "4e", 0.4076, 0.2099, 0.1208]], "relaxed_in": "PBE+D3", "starting_structure": "a measured one from the Crystallography Open Database"}, "values": {"electronic_permittivity": 3.52, "static_permittivity": 11.8, "refractive_index": 1.876, "birefringence": 0.076, "lowest_optical_vibration_at_Γ_in_cm⁻¹": 85, "highest_vibration_at_Γ_without_the_longitudinal_shift_in_cm⁻¹": 1070, "highest_vibration_at_Γ_with_the_longitudinal_shift_in_cm⁻¹": 1145}, "notes_on_the_results": {"notes": ["Electronic permittivity ε∞, with the ions held: 3.42 along b, and from 3.43 to 3.71 in the plane of a and c, with a mean of 3.52. Well below the gap and above the vibrations, the mean gives a refractive index of 1.876, and the birefringence is 0.076.", "Born charges in e, as means over directions: Sm +4.10, P +3.57 (principal values +3.22, +3.35 and +4.13), O1 −1.94 (principal values −2.59, −1.76 and −1.48), O2 −1.93 (principal values −2.84, −1.90 and −1.04), O3 −1.92 (principal values −2.72, −1.83 and −1.21), O4 −1.88 (principal values −2.66, −1.95 and −1.02).", "Static permittivity, with the ions free and the cell held: 10.4 along b, and from 10.9 to 14.1 in the plane of a and c, with a mean of 11.8. Of the 8.24 that the ions add to the mean, 1.31 comes from the vibration at 181 cm⁻¹ (kinetic energy 62% O and 29% Sm), 1.25 from that at 201 cm⁻¹ (63% O and 31% Sm) and 1.18 from that at 163 cm⁻¹ (65% O and 26% Sm). The lowest vibration that adds 0.1 or more is at 90 cm⁻¹ (85% Sm and 11% O), and adds 0.13. The polar vibrations' mean frequency, weighted by what each adds and taken over inverse squares, is 175 cm⁻¹.", "Optical vibrations at Γ, without the longitudinal shift, run from 85 to 1070 cm⁻¹, and number 69. The lowest one's kinetic energy is 75% Sm and 21% O, and the highest one's 59% O and 41% P. With the field that a long polar wave brings, the highest frequency in any direction is 1145 cm⁻¹."]}, "run_times": {"this_calculation": ["Our DFT code, PBE+D3 DFPT Γ-point phonons, permittivity and Born charges with their ground state (24 atoms, 36 k-points): 3.4 min on 16 vCPUs (AMD EPYC)."]}}